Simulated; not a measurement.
{"film": "amorphous In–Ga–Zn oxide (In:Ga:Zn = 10:1:1)", "defect": "an oxygen vacancy", "method": "Plane-wave PAW DFT in VASP 6.6.1, with the potentials In_d, Ga_d_GW, Zn, O and H, at 450 eV, in a periodic amorphous cell of about 72 metal atoms, made self-consistent at the one k-point (¼, ¼, ¼). Each run begins with a rough one in PBEsol, which in a charged cell gives a BRMIX warning, as it starts from neutral atoms. Every run is a single point at a structure that r²SCAN relaxed in our DFT code, in a cell that a learned potential had quenched. A defect's structure is a minimum from a search about one site. It needn't be the lowest there, nor its charge the stable one. The cell has one defect for about 100 O, and a uniform background cancels any charge. Its O are matched to the perfect film's by the least movement, which also names any vacant site, and a distance from the defect is from the nearest of that site and its H. r²SCAN and LAK are meta-GGAs, and HSE06 is a screened hybrid. A shift is a core electron's binding energy, as XPS sees it, less its element's mean in the perfect cell. An initial-state shift has no hole, and is that of the depth of r²SCAN's 1s level, for the metals too. A shift with the hole comes from the cost in total energy of taking an electron from one atom's O 1s, In 3d, Ga 2p or Zn 2p shell and out of the cell, while the valence electrons relax, without spin, and the atoms and the other core electrons are held. That cost less the 1s level's depth is set against its mean over eight O, or two atoms of that metal, drawn at random from the perfect cell, and the difference is added to the initial-state shift. A defect's cell is aligned with the perfect one on the levels of the half of the atoms that lie furthest from the defect. The atoms described are any hydroxyl's O, the nearest metal to any H on metal and, where electrons are trapped, the nearby metal or pair of metals whose spheres gain most s electrons in r²SCAN. Beside an H, those must also match the metals that hold the electrons in our DFT code. If that leaves no O or no metal, the most changed one is added, which is that within 4 Å whose 1s level the defect moves most, up or down. In, Ga and Zn count as bonded to O within 2.65, 2.35 and 2.5 Å, and to H within 2.45, 2.2 and 2.25, and H to O within 1.3.", "film's_making": "The film is modelled by 7 cubic, periodic and stoichiometric cells of 177 atoms, with no surface and no hydrogen of their own. A learned potential cooled each from a melt, at 30 K/ps from 1,900 to 700 K, at no pressure. Most compositions were cooled more slowly, but those like this one then tend to crystallise. 1 more of this film's cells was dropped for beginning to crystallise. r²SCAN relaxed the cells to zero pressure, though a cube keeps a shear stress of about 1 GPa, and aged them: it put a vacancy (neutral, and +2) or a proton at each O, or a hydride beside each metal atom, relaxed, undid that and relaxed again, and kept any form that was over 0.04 eV lower with no O–O or metal–metal bond. A wider search can still find lower ones. A sputtered or ALD film isn't made so, and its structure may differ.", "known_errors": "An initial-state shift can have the wrong sign beside a defect: in our first 450 or so defects, r²SCAN's hole added 0.4 to 1.0 eV at a hydroxyl, and took 0.3 to 1.0 eV from a metal with trapped electrons, 0.2 ± 0.1 from a hydride's metal and 0.1 ± 0.2 from an O beside a vacancy. Beside a charged defect that was alone, with no free carriers, the shifts would be roughly 0.2 eV higher for each positive charge and lower for each negative one, which can be 100% of them, and that isn't added. The few drawn atoms leave the zero of the shifts with a hole unsure by about 0.04 eV, or 8% of a shift of 0.5 eV. In five defects' cells, a cutoff of 600 eV or four k-points moved r²SCAN's shifts by at most 0.01 eV, or 2% of their mean size. Between gases, such shifts were within about 5% of those of PySCF with all electrons, though each metal had only two or three gases. No larger cell was tried, and no second code has repeated a film.", "lab_check": "Against hydroxyls' measured O 1s shifts in eight crystalline hydroxides and oxyhydroxides, r²SCAN's were 14% (0.16 eV) off on average, mostly too small, which passes our bar of 25%. LAK's and HSE06's were 12% off. In amorphous InGaZnO₄, ZnGa₂O₄ and ZnAl₂O₄, seven separations of O 1s from a metal's line, less the same in that metal's own oxide, were 92% (0.23 eV) off in r²SCAN, which misses that bar, though the sources themselves scatter by 0.1 to 0.3 eV. The shifts of metal–metal bonds in GaSe and InSe had the right sign and were 33% too small, but are too few for a test. No shift at a vacancy or a hydride was checked.", "series": "XPS shifts: oxygen vacancies in amorphous In–Ga–Zn oxide (In:Ga:Zn = 10:1:1)", "cell": {"name": "cell 6, site 122", "atoms_with_no_defect": "In60 Ga6 Zn6 O105", "side_Å": 13.31, "film's_density_g/cm³": 6.57}, "charge": "+2", "metals_about_the_vacant_site_in_the_perfect_film": "In2Zn2", "atoms_within_4_Å_of_the_defect_or_described_below,_by_their_numbers_in_this_cell,_xyz_in_Å": "the vacant site: 0.00 0.00 0.00; O 127: -0.86 1.76 -0.59; O 146: 1.67 0.72 1.15; Zn 68: 1.55 -1.22 0.91; In 57: -0.83 0.39 -2.16; In 17: 1.20 2.16 -0.37; Zn 70: -1.25 -0.54 2.10; O 140: 1.48 1.03 -2.24; O 79: 0.45 -1.46 2.49; O 130: 2.10 -2.02 -0.77; O 161: -2.89 0.37 1.24; O 158: -2.12 -2.15 1.20; O 74: -2.75 -0.28 -1.74; O 174: 0.01 -1.35 -3.04; In 45: 1.96 -1.01 -2.63; O 85: -0.68 0.95 3.30; In 41: -2.73 2.26 0.33; In 29: 1.39 0.54 3.45; In 8: -3.57 -1.33 -0.13", "atoms": [{"line": "O 1s of atom 146", "is": "the most changed O within 4 Å", "neighbours_(and_how_many_O_each_metal_has)": "Zn at 1.96 Å (4 O), In at 2.15 Å (5 O), In at 2.27 Å (6 O), In at 2.33 Å (6 O)", "from_the_defect_Å": 2.14, "in_the_perfect_film": "Zn at 2.03 Å (5 O), In at 2.11 Å (5 O), In at 2.16 Å (6 O), In at 2.28 Å (7 O)", "moved_from_there_Å": 0.54, "initial-state_shift_in_r²SCAN_eV": 0.08, "of_which_the_change_from_the_perfect_film_eV": 0.4, "shift_with_the_hole_eV": {"r²SCAN": -0.02, "LAK": -0.04, "HSE06": -0.06}}, {"line": "Zn 2p of atom 68", "is": "the most changed metal within 4 Å", "neighbours": "O at 1.94, 1.94, 1.96 and 2.17 Å; nearest metal In at 2.97 Å", "from_the_defect_Å": 2.18, "in_the_perfect_film": "O at 2.02, 2.03, 2.03, 2.11 and 2.27 Å; nearest metal Zn at 2.79 Å", "moved_from_there_Å": 0.17, "initial-state_shift_in_r²SCAN_eV": 0.48, "of_which_the_change_from_the_perfect_film_eV": 0.43, "shift_with_the_hole_eV": {"r²SCAN": 0.36, "LAK": 0.39, "HSE06": 0.38}}], "other_atoms_within_4_Å": {"columns": "the atom (and its neighbours), its distance from the defect in Å, its initial-state shift in r²SCAN, and the change in that from the perfect film, in eV", "rows": ["O 127 (In3, was In3Ga) 2.04 0.21 -0.01", "In 57 (5 O, was 6 O) 2.35 0.18 0.42", "In 17 (5 O, was 7 O) 2.50 0.40 0.31", "Zn 70 (4 O, was 5 O) 2.50 0.35 0.36", "O 140 (In4) 2.88 0.58 0.25", "O 79 (In2Zn2) 2.93 -0.14 -0.06", "O 130 (In3Zn) 3.01 0.57 0.17", "O 161 (In3Zn) 3.17 0.26 -0.19", "O 158 (In2Zn2) 3.25 -0.02 0.00", "O 74 (In3) 3.27 -0.22 0.06", "O 174 (In3) 3.32 -0.24 0.16", "In 45 (4 O) 3.43 0.47 0.05", "O 85 (In2Zn, was In3Zn) 3.50 -0.27 -0.34", "In 41 (5 O) 3.56 0.20 0.10", "In 29 (6 O, was 5 O) 3.76 0.36 -0.03", "In 8 (6 O) 3.81 -0.28 0.05"]}, "initial-state_shifts_in_r²SCAN_of_the_cell's_104_O": {"mean_change_from_the_perfect_film_of_the_10_within_4_Å_eV": 0.05, "greatest_eV": {"here": 0.99, "at_the_same_sites_in_the_perfect_film": 0.9}, "number_over_+0.8_eV": {"here": 1, "at_the_same_sites_in_the_perfect_film": 1}}, "rough_addition_to_the_shifts_beside_the_defect_if_it_were_alone,_with_no_background_or_free_carriers,_as_a_point_charge_in_the_film's_calculated_static_permittivity_eV": 0.34, "mean_seconds_for_one_hole_on_16_vCPUs,_with_the_last_two_starting_from_r²SCAN's_orbitals": {"the start in PBEsol": 290, "r²SCAN": 438, "LAK": 540, "HSE06": 3020}, "run_times": ["r²SCAN ground state, with core levels and field gradients, in VASP, 2 runs (176 to 177 atoms): 793 to 794 s each on 16 vCPUs (AMD EPYC, Intel Xeon).", "single points with a core hole in r²SCAN, then LAK, then HSE06, in VASP, 2 runs (176 atoms): 4,265 to 4,311 s each on 16 vCPUs (AMD EPYC).", "LAK ground state, with core levels and field gradients, in VASP (176 atoms): 570 s on 16 vCPUs (AMD EPYC).", "HSE06 ground state, with core levels and field gradients, in VASP (176 atoms): 3,361 s on 16 vCPUs (AMD EPYC)."]}